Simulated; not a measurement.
{"formula": "V2MoCr", "space_group": "R-3m", "property": "magnetic ground state among collinear orders", "method": {"name": "r²SCAN", "program": "dft", "known_error": "On metals of V to Ni other than oxides and halides in our tests, it told rightly whether a magnet has a net moment or is an antiferromagnet in 82 of 96, made strong magnets' net moments 14% too large on average, and gave moments to 13 of 22 that have no magnetic order. Its competing phases and elements may have used any of our builds. Put on one zero, their energies agreed within 0.13 meV per atom in nine of ten, but about one magnetic run in fifty ended in another state."}, "notes": ["The moments are spins alone, and a site's is that within a sphere whose radius is about 0.4 of its atom's shortest bond.", "r²SCAN puts the magnetic metals Cr, Fe and Co too low in energy beside many of their compounds, so one that has been made can seem unstable, most of all where that element is among its competing phases.", "Plain r²SCAN's moments in the antiferromagnetic metals that we tested were about right where the measured ones are large, but 1 to 2 μB too high where those are about 2 μB or less. Plain r²SCAN also gives moments, small or large, to many metals that have no magnetic order."], "caution": "Some of these results are doubtful; see the notes after them.", "structure": {"cell": {"a": 4.18, "c": 10.752}, "sites": [["V", "6c", 0, 0, 0.2499], ["Mo", "3a", 0, 0, 0], ["Cr", "3b", 0, 0, 0.5]], "relaxed_in": "r²SCAN", "starting_structure": "a calculated one from the Alexandria database"}, "values": {"magnetic_order": "antiferromagnetic", "kind_of_order_is_decided_in_this_method": true, "net_moment_μB_per_formula_unit": 0.0, "site_moments_μB": {"V": [0.61, -0.61], "Cr": [1.61, -1.61]}, "list_of_orders": [{"order": "Cr opposed to V (spins opposed in all of the Cr–V pairs at 2.60 Å and none of the Cr–Cr pairs at 4.24 Å)", "energy_meV_per_magnetic_atom": 0}, {"order": "the ground state's order (spins opposed in 3/4 of the Cr–V pairs at 2.60 Å and half of the Cr–Cr pairs at 4.24 Å)", "energy_meV_per_magnetic_atom": 3.4}, {"order": "spins opposed in 2/3 of the Cr–Cr pairs at 4.24 Å (no moment on V and 0.9 μB on Cr)", "energy_meV_per_magnetic_atom": 7.3}]}, "ground_state": {"method": "r²SCAN", "program": "dft", "energy_above_hull_meV_per_atom": 61}, "notes_on_the_results": {"notes": ["By their coarse meshes of k-points, the list's energies can be several meV off.", "The crystal's relaxation began in space group Fm-3m with 4 atoms in the primitive cell, and didn't keep that symmetry.", "Spins are opposed in all of the Cr–V pairs at 2.57 Å and in none at 2.69 Å.", "This is the lowest state found from 13 collinear starts. The list's distances and energies, per V or Cr atom, are from rougher runs with fewer k-points, on the structure relaxed from parallel spins. With the two compared states relaxed and with the full k-points, this state lies 4.0 meV per V or Cr atom below the state that parallel spins led to. The order that is lowest in the list ends 4.0 meV per V or Cr atom above this one. Some spins of a parallel start turned over by themselves, so there is no relaxed parallel state to compare with. The list leaves out the state without moments, which lies at +10.4."]}}